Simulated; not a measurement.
{"material": "amorphous SiO₂/largely crystalline HfO₂ with an oxide layer of 50% Nd and 50% W", "family": "dipole layers between amorphous silica and largely crystalline hafnia", "design": {"dopant": "W", "codopant": "Nd", "share": 50}, "added_cations_1e14_per_cm2": {"Nd": 3.63, "W": 3.63}, "method": "Learned potentials made this structure. NEP89 quenched the two films, and PET-MAD relaxed them, and then, with every mass set to 25 u, melted the middle of the stack at 5000 K, held it at 3200 K for 4.5 ps, cooled it to 1400 K in 9 ps and then to 100 K, and relaxed it. r²SCAN in our DFT code at 500 eV (PAW, Γ point, dipole correction) then relaxed it for up to 12 steps, towards 0.12 eV/Å. Atoms tagged 0 stayed where the potentials put them, and those tagged 2 moved as one body. The undoped stacks' and crystalline oxides' values were calculated beforehand in our DFT code, with the same PAW files. A threshold shift is the vacuum step of a blank, which is the same stack with a layer of HfO₂, less this stack's. The learned potential is poor for open 4f shells, so it melted La in place of Nd, and only the DFT relaxation tells the two apart. There Nd is trivalent, with its 4f electrons held in the core, so their levels are left out of the gap.", "check_against_measurements": "This method missed its check: for six elements, differences between mean shifts were 0.32 V off, where 0.25 was allowed and predicting no change gives 0.44. That supports a large change's direction, and not its size. The other quantities are unchecked. No measured shift was compared for Nd. No measured shift was compared for W.", "limits": "There is no silicon channel, gate metal or fixed charge, and the layer was put at the interface by hand. The potentials have no explicit long-range electrostatics. PET-MAD's energies favour large dipoles more than r²SCAN's do, so it probably exaggerates differences between layers. The slab's free faces can set its gap. The melt's height is fixed by an assumed volume for each oxide, which the added thickness mostly repeats.", "note": "This is one small glass. Its step scatters from glass to glass by 0.6 to 1.2 V, depending on the layer, so only the mean of many is a prediction. A state's shares are as our DFT code divides it among the atoms, and another division would give other shares.", "caution": "Some of these results are doubtful; see the notes after them.", "zero_of_the_shifts": "The blank only adds HfO₂ to HfO₂, which should shift nothing, yet its vacuum step lies 0.26 ± 0.05 V from that of the stack with no layer, for an unknown cause. So the zero of these shifts is unsure by about that much, and those from the blank were mostly more negative than the measured ones.", "threshold_shift_of_all_cells_V": {"mean": -0.322, "standard_error": 0.081, "cells": 128, "mean_from_the_stack_with_no_layer": -0.058}, "r2SCAN": {"vacuum_step_hafnia_less_silica_eV": -0.878, "slab_gap_eV": 2.892, "highest_filled_state_shares": {"Si": 0.0, "O": 0.95, "Hf": 0.04, "W": 0.0, "Nd": 0.0}, "lowest_empty_state_shares": {"Si": 0.02, "O": 0.36, "Hf": 0.01, "W": 0.58, "Nd": 0.02}, "threshold_shift_V": -1.524, "largest_force_left_eV_per_angstrom": 0.083, "dopants": {"Nd": {"effective_coordination_number": 4.98, "oxygen_bond_angstrom": 2.352, "share_of_its_oxygens_on_Si": 0.21, "share_of_its_oxygens_on_Hf": 0.63}, "W": {"effective_coordination_number": 4.14, "oxygen_bond_angstrom": 1.804, "share_of_its_oxygens_on_Si": 0.17, "share_of_its_oxygens_on_Hf": 0.5}}, "Si_O_Si_bridges": 45, "oxygens_on_one_Si": 6, "O_O_bonds": 0}, "structure_from_the_learned_potentials": {"cell_angstrom": [10.5, 10.5, 30.0], "elements": "Si O O O O O Si Si Si O O Si O O O O Si O Si O O Si Si O O O Si O O Si O O Si Si O Si O Si O O Si Si Si O O O O O Si O O O O O O O O O Si O O O Si O Si O Si O O O Si O Hf Hf Hf O O O O O O O O O O O O Hf Hf Hf O O Hf Hf Hf O Hf Hf O Hf Hf O O O O O Hf O O O Hf Hf O Hf O O O Hf O Hf O O O O O O O O Hf O O O O O O Hf Hf Hf O Hf O O O O O O O W O W O O O Nd O O W O O O O O W Nd O Nd O O O Nd", "tags": "11100010111010010101100000010100011110001100100101010010101101101001010122221122211221111112112221212121112211112111221221111222221221212221112211111111111111111111111111", "positions_angstrom": [[10.409, 7.158, 11.954], [8.98, 5.359, 9.828], [2.663, 0.826, 10.657], [1.648, 9.165, 5.558], [3.771, 7.743, 5.181], [7.476, 1.032, 5.822], [1.995, 3.721, 12.36], [8.667, 5.42, 8.235], [7.696, 5.108, 10.812], [1.076, 2.814, 11.356], [6.943, 3.951, 9.964], [5.131, 8.196, 5.968], [0.97, 0.529, 12.631], [7.151, 5.95, 8.115], [3.136, 3.356, 7.124], [5.658, 2.995, 13.72], [9.757, 3.975, 6.212], [10.091, 6.036, 13.096], [4.71, 3.02, 7.096], [4.885, 3.036, 11.185], [1.908, 4.566, 9.157], [0.182, 9.459, 6.174], [2.316, 7.725, 5.877], [6.136, 0.165, 7.844], [9.752, 8.157, 5.837], [8.655, 4.036, 7.401], [6.038, 0.501, 6.284], [0.054, 0.556, 10.18], [9.465, 2.635, 5.407], [2.148, 5.78, 10.244], [4.958, 1.707, 6.158], [1.26, 6.576, 5.458], [10.224, 6.617, 6.022], [3.812, 10.398, 11.34], [4.718, 0.756, 12.384], [5.93, 2.727, 9.995], [4.432, 0.28, 18.363], [5.891, 5.716, 7.126], [1.317, 1.88, 8.425], [0.708, 3.971, 6.929], [6.18, 10.328, 9.432], [4.707, 2.374, 12.65], [0.189, 0.71, 8.584], [9.818, 6.382, 7.594], [4.745, 9.858, 10.125], [0.458, 9.828, 7.75], [9.933, 0.17, 5.459], [6.596, 1.243, 10.133], [9.016, 1.282, 6.175], [0.817, 6.57, 10.747], [6.062, 6.858, 5.952], [8.409, 5.01, 15.117], [9.345, 1.273, 7.796], [4.539, 5.926, 8.017], [3.213, 6.967, 9.807], [2.402, 7.455, 7.487], [7.91, 4.634, 12.297], [9.585, 5.311, 5.284], [1.169, 1.211, 11.167], [3.118, 2.718, 13.033], [4.741, 8.423, 7.538], [6.869, 6.575, 10.907], [1.608, 9.57, 13.129], [5.104, 2.772, 8.64], [7.5, 8.078, 11.053], [5.697, 9.625, 5.461], [1.774, 3.389, 7.994], [9.084, 7.868, 11.33], [5.662, 4.224, 6.526], [2.643, 4.988, 11.608], [3.788, 7.325, 8.294], [7.205, 9.101, 9.807], [4.375, 4.527, 24.38], [7.875, 9.78, 24.398], [6.125, 1.863, 23.283], [7.875, 0.748, 23.005], [2.467, 7.429, 21.084], [7.579, 9.922, 19.621], [6.127, 8.485, 24.767], [4.376, 3.274, 22.795], [7.879, 8.529, 22.812], [4.344, 7.463, 19.009], [5.652, 4.413, 18.175], [6.123, 5.674, 24.812], [6.122, 0.428, 24.819], [1.832, 0.677, 17.024], [6.06, 2.054, 21.135], [8.668, 2.771, 17.094], [2.643, 6.33, 19.371], [5.934, 6.185, 19.446], [8.871, 7.739, 16.832], [4.375, 0.747, 22.998], [9.81, 5.844, 19.266], [0.705, 3.225, 20.707], [4.375, 9.781, 24.395], [0.875, 0.748, 22.998], [0.875, 4.528, 24.385], [7.808, 3.242, 20.725], [4.377, 8.527, 22.811], [5.468, 0.826, 16.711], [7.874, 4.527, 24.383], [5.656, 0.052, 14.805], [2.625, 0.431, 24.816], [2.648, 2.364, 21.117], [6.176, 7.545, 21.077], [4.048, 5.213, 20.275], [2.627, 7.117, 23.292], [9.622, 3.235, 24.758], [10.207, 3.187, 15.561], [6.302, 6.749, 17.408], [4.486, 3.328, 20.649], [0.835, 8.714, 20.543], [9.628, 8.487, 24.768], [8.103, 8.392, 20.729], [9.441, 4.471, 20.709], [9.816, 7.238, 21.096], [7.876, 6.002, 23.0], [9.624, 1.866, 23.287], [8.124, 2.277, 19.014], [9.627, 7.118, 23.293], [2.627, 5.676, 24.813], [0.126, 9.682, 18.807], [6.788, 2.243, 16.63], [9.407, 0.917, 17.25], [9.524, 1.958, 21.192], [2.626, 3.236, 24.75], [0.87, 3.275, 22.801], [9.626, 0.43, 24.819], [2.625, 1.864, 23.281], [7.875, 3.275, 22.798], [6.61, 7.556, 14.797], [9.625, 5.676, 24.813], [0.877, 6.0, 22.999], [3.0, 9.336, 12.275], [0.876, 8.526, 22.811], [9.314, 0.586, 19.477], [0.875, 9.782, 24.394], [6.126, 7.118, 23.291], [6.124, 3.233, 24.752], [2.514, 1.09, 18.82], [9.68, 9.789, 21.081], [3.708, 2.791, 18.812], [4.376, 6.0, 22.994], [2.625, 8.488, 24.765], [0.436, 5.985, 15.754], [7.683, 0.934, 13.015], [0.666, 8.331, 12.772], [4.277, 4.014, 17.115], [2.943, 5.1, 17.549], [7.143, 7.961, 16.458], [6.392, 4.603, 20.649], [7.96, 6.791, 19.399], [4.754, 4.827, 15.619], [4.608, 9.319, 20.378], [9.224, 4.529, 17.926], [8.378, 9.596, 14.878], [7.072, 10.042, 13.767], [2.415, 10.073, 20.181], [6.823, 8.807, 12.363], [6.512, 9.541, 17.032], [0.661, 1.9, 19.236], [0.858, 7.268, 18.907], [10.151, 4.931, 14.677], [1.744, 1.838, 15.134], [3.943, 2.318, 16.254], [0.04, 9.447, 16.592], [1.237, 4.855, 19.737], [1.68, 9.874, 14.698], [1.148, 4.026, 13.696], [6.413, 5.145, 13.917]]}, "structure_after_r2SCAN": {"cell_angstrom": [10.5, 10.5, 30.0], "elements": "Si O O O O O Si Si Si O O Si O O O O Si O Si O O Si Si O O O Si O O Si O O Si Si O Si O Si O O Si Si Si O O O O O Si O O O O O O O O O Si O O O Si O Si O Si O O O Si O Hf Hf Hf O O O O O O O O O O O O Hf Hf Hf O O Hf Hf Hf O Hf Hf O Hf Hf O O O O O Hf O O O Hf Hf O Hf O O O Hf O Hf O O O O O O O O Hf O O O O O O Hf Hf Hf O Hf O O O O O O O W O W O O O Nd O O W O O O O O W Nd O Nd O O O Nd", "tags": "11100010111010010101100000010100011110001100100101010010101101101001010122221122211221111112112221212121112211112111221221111222221221212221112211111111111111111111111111", "positions_angstrom": [[10.532, 7.032, 12.145], [8.971, 5.344, 9.82], [2.82, 0.638, 10.627], [1.648, 9.165, 5.558], [3.771, 7.743, 5.181], [7.476, 1.032, 5.822], [2.253, 3.582, 12.332], [8.667, 5.42, 8.235], [7.647, 5.264, 10.797], [1.32, 2.663, 11.368], [6.847, 4.079, 10.025], [5.131, 8.196, 5.968], [1.126, 0.34, 12.584], [7.151, 5.95, 8.115], [3.136, 3.356, 7.124], [5.938, 2.856, 13.648], [9.757, 3.975, 6.212], [10.21, 5.927, 13.325], [4.71, 3.02, 7.096], [4.904, 2.884, 11.165], [1.912, 4.547, 9.162], [0.182, 9.459, 6.174], [2.316, 7.725, 5.877], [6.136, 0.165, 7.844], [9.752, 8.157, 5.837], [8.655, 4.036, 7.401], [6.038, 0.501, 6.284], [0.15, 0.51, 10.178], [9.465, 2.635, 5.407], [2.228, 5.704, 10.289], [4.958, 1.707, 6.158], [1.26, 6.576, 5.458], [10.224, 6.617, 6.022], [3.999, 10.277, 11.361], [4.9, 0.638, 12.415], [5.969, 2.759, 9.973], [4.939, 0.195, 18.493], [5.891, 5.716, 7.126], [1.317, 1.88, 8.425], [0.708, 3.971, 6.929], [6.357, 10.362, 9.434], [4.912, 2.259, 12.646], [0.189, 0.71, 8.584], [9.818, 6.382, 7.594], [4.981, 9.786, 10.161], [0.458, 9.828, 7.75], [9.933, 0.17, 5.459], [6.735, 1.32, 10.07], [9.016, 1.282, 6.175], [0.904, 6.384, 10.94], [6.062, 6.858, 5.952], [8.872, 4.43, 15.358], [9.345, 1.273, 7.796], [4.539, 5.926, 8.017], [3.203, 6.953, 9.805], [2.402, 7.455, 7.487], [7.86, 4.906, 12.308], [9.585, 5.311, 5.284], [1.337, 1.058, 11.151], [3.343, 2.6, 13.096], [4.741, 8.423, 7.538], [6.953, 6.78, 10.742], [1.817, 9.453, 13.157], [5.104, 2.772, 8.64], [7.712, 8.175, 11.068], [5.697, 9.625, 5.461], [1.774, 3.389, 7.994], [9.246, 7.788, 11.48], [5.662, 4.224, 6.526], [2.87, 4.845, 11.546], [3.788, 7.325, 8.294], [7.504, 9.246, 9.822], [4.858, 4.476, 24.425], [8.358, 9.728, 24.443], [6.607, 1.811, 23.328], [8.358, 0.696, 23.051], [3.002, 7.412, 21.122], [8.07, 9.852, 19.626], [6.609, 8.434, 24.813], [4.859, 3.223, 22.84], [8.361, 8.478, 22.858], [4.815, 7.376, 19.003], [6.069, 4.422, 18.088], [6.605, 5.623, 24.858], [6.604, 0.377, 24.864], [2.332, 0.493, 17.096], [6.546, 2.0, 21.19], [9.17, 2.749, 17.123], [3.126, 6.248, 19.44], [6.436, 6.134, 19.452], [9.366, 7.728, 16.788], [4.858, 0.695, 23.043], [10.313, 5.77, 19.363], [1.189, 3.134, 20.755], [4.857, 9.73, 24.44], [1.357, 0.697, 23.044], [1.357, 4.477, 24.431], [8.3, 3.151, 20.763], [4.86, 8.475, 22.857], [5.934, 0.754, 16.807], [8.356, 4.476, 24.429], [6.046, 0.108, 14.823], [3.107, 0.38, 24.861], [3.134, 2.294, 21.159], [6.646, 7.483, 21.1], [4.556, 5.15, 20.336], [3.109, 7.066, 23.338], [10.104, 3.184, 24.804], [10.922, 3.056, 15.738], [6.855, 6.69, 17.437], [4.972, 3.261, 20.705], [1.303, 8.649, 20.592], [10.11, 8.436, 24.814], [8.574, 8.338, 20.76], [9.919, 4.387, 20.772], [10.291, 7.182, 21.156], [8.358, 5.951, 23.045], [10.107, 1.814, 23.332], [8.633, 2.224, 19.033], [10.109, 7.067, 23.339], [3.109, 5.624, 24.858], [0.592, 9.59, 18.852], [7.26, 2.156, 16.678], [9.871, 0.854, 17.251], [10.006, 1.873, 21.227], [3.109, 3.184, 24.796], [1.353, 3.224, 22.847], [10.109, 0.379, 24.865], [3.108, 1.813, 23.327], [8.357, 3.224, 22.843], [7.162, 7.226, 14.793], [10.107, 5.624, 24.859], [1.359, 5.949, 23.044], [3.202, 9.203, 12.297], [1.358, 8.474, 22.857], [9.792, 0.511, 19.504], [1.358, 9.731, 24.439], [6.608, 7.066, 23.337], [6.606, 3.182, 24.798], [3.007, 0.987, 18.877], [10.153, 9.733, 21.121], [4.193, 2.729, 18.854], [4.859, 5.949, 23.04], [3.108, 8.436, 24.811], [0.865, 5.856, 15.842], [8.143, 1.04, 13.082], [0.88, 8.175, 12.924], [4.633, 3.944, 17.171], [3.3, 5.016, 17.643], [7.637, 7.869, 16.395], [6.893, 4.5, 20.556], [8.462, 6.731, 19.446], [4.955, 4.706, 15.598], [4.984, 9.135, 20.442], [9.77, 4.457, 18.006], [8.712, 9.522, 14.845], [7.45, 10.144, 13.766], [2.866, 10.014, 20.26], [7.075, 8.94, 12.376], [6.919, 9.433, 16.944], [1.162, 1.838, 19.258], [1.348, 7.188, 18.988], [10.602, 4.75, 14.809], [2.274, 1.7, 15.236], [4.361, 2.198, 16.331], [0.46, 9.461, 16.636], [1.732, 4.802, 19.878], [1.953, 9.852, 14.708], [1.424, 3.981, 13.646], [6.887, 4.809, 14.288]]}, "notes_on_the_results": {"known_limit": "Where our DFT code holds a lanthanide's 4f shell in the core, it uses pslibrary's PAW files with an added f projector. That projector was set by agreement with VASP, so a repeat in VASP isn't wholly independent. "}, "run_times": ["melt and quench of 2 cells with the learned potential PET-MAD, 64 runs (170 atoms): 2,180 to 5,684 s each on 4 vCPUs (AMD EPYC, Intel Xeon).", "r²SCAN relaxation in our DFT code, 128 runs (170 atoms): 143 to 1,262 s each on 16 vCPUs (AMD EPYC, Intel Xeon).", "HSE06 single point in our DFT code, 4 runs (170 atoms): 430 to 771 s each on 16 vCPUs (AMD EPYC, Intel Xeon)."]}